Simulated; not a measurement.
{"formula": "NaTcCl4", "space_group": "P-1", "property": "orbital make-up of the electronic states", "method": {"name": "r²SCAN+rVV10, with Löwdin's projections of the states", "program": "our DFT code", "known_error": "In our tests on 61 crystals, our DFT code and VASP agreed within 0.05 eV on a centre and 1 point on a share nine times in ten, but another choice of orbitals often changes a share by 10 to 60% of itself, and typically moves a centre by 0.1 eV, or by 0.3 for an early metal's d and 0.7 for a metal's p."}, "notes": ["Our DFT code projects the states on free atoms' orbitals, made orthogonal by Löwdin's method, and our own script averages over energy, so counts and shares are approximate.", "A shell's centre is the mean energy of the middle 80% of its filled states, over all its element's atoms, and its marks are the means around their 10% and 90% points. Its count includes its share of the bonds, so a formally empty shell has one too.", "Energies are from the valence-band top, and states are counted down to −12 eV, or −17 for Cl 3p. A shell may have gaps between its marks, so its centre is a mean and needn't be a level. Weight in a distant band can pull a mark far out, and the centre too.", "The shares of the highest filled and the lowest empty state are means over any states that are degenerate with them. Those within 0.3 eV can differ, since a flatter band nearby can outweigh that state.", "The rest of the states lies in shells that aren't named, such as most elements' outer s, or in no orbital, as between the atoms. Most metals' empty p shells aren't projected on, so their neighbours' counts and shares take in part of that weight.", "The remaining notes are on the crystal's structure and ground state.", "Without a U, the gap in r²SCAN+rVV10 of a compound with moments on an open d shell can be several times too narrow.", "r²SCAN+rVV10 can choose the wrong magnetic order, or give one to a crystal that really has none."], "caution": "The crystal's structure or ground state is in some doubt; see the notes after the results.", "values": {"filled_shells": {"Tc 4d": {"electrons_per_atom": 5.4, "centre_eV": -2.96, "lower_mark_eV": -4.4, "upper_mark_eV": -0.4}, "Cl 3p": {"electrons_per_atom": 5.4, "centre_eV": -2.25, "lower_mark_eV": -4.2, "upper_mark_eV": -0.7}}, "shares_within_0.3_eV_of_the_valence_band_top_percent": {"Tc 4d": 52, "Cl 3p": 46, "the rest": 2}, "shares_within_0.3_eV_of_the_conduction_band_bottom_percent": {"Tc 4d": 76, "Cl 3p": 21, "the rest": 3}, "shares_of_the_highest_filled_state_percent": {"Tc 4d": 53, "Cl 3p": 46, "the rest": 1}, "shares_of_the_lowest_empty_state_percent": {"Tc 4d": 78, "Cl 3p": 19, "the rest": 3}}, "structure": {"cell": {"a": 7.585, "b": 7.054, "c": 7.891, "alpha": 77.41, "beta": 49.21, "gamma": 62.13}, "sites": [["Na", "2i", 0.0358, 0.2334, 0.494], ["Tc", "2i", 0.4962, 0.6544, 0.5035], ["Cl", "2i", 0.0577, 0.8855, 0.7656], ["Cl", "2i", 0.068, 0.4174, 0.7547], ["Cl", "2i", 0.4616, 0.8194, 0.2303], ["Cl", "2i", 0.4733, 0.3509, 0.2209]], "relaxed_in": "r²SCAN+rVV10", "starting_structure": "a calculated one from the Alexandria database"}, "ground_state": {"method": "r²SCAN+rVV10", "program": "our DFT code", "energy_above_hull_meV_per_atom": 45, "magnetic_order": "antiferromagnetic"}, "notes_on_the_results": {"notes": ["The remaining notes are on the crystal's structure and ground state.", "The crystal's relaxation moved far from the starting structure."]}, "run_times": {"this_property": ["Our DFT code, r²SCAN+rVV10 single point with density of states (12 atoms, 100 k-points, 900-point k-mesh for the density of states, spin-polarised): 7.5 min on 16 vCPUs (Intel Xeon)."]}}